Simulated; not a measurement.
{"formula": "KBO2", "space_group": "R-3c", "property": "relaxed structure and ground state", "method": {"name": "BLYP", "program": "dft", "in_general": "The crystal is relaxed with density functional theory in a plane-wave PAW code, using BLYP, a GGA functional, with spin. DFT starts from a learned potential's guess (PET-MAD or PET-OMat) where that lies near the starting structure, and from the starting structure too where the guess goes far. A few collinear magnetic orders are tried wherever a moment survives, and the relaxation keeps the starting symmetry unless such an order lowers it. All this is at 0 K, for perfectly ordered crystals, without zero-point energy, spin–orbit coupling, a Hubbard U or long-range dispersion forces."}, "structure": {"cell": {"a": 12.943, "c": 7.701}, "sites": [["K", "18e", 0.4389, 0, 0.25], ["B", "18e", 0.1128, 0, 0.25], ["O", "18e", 0.215, 0, 0.25], ["O", "18e", 0.8922, 0, 0.25]], "relaxed_in": "BLYP", "starting_structure": "a measured one from the Crystallography Open Database", "before_relaxation": {"space_group": "R-3c", "cell": {"a": 12.76, "c": 7.34}, "sites": [["K", "18e", 0.4387, 0, 0.25], ["B", "18e", 0.1111, 0, 0.25], ["O", "18e", 0.2157, 0, 0.25], ["O", "18e", 0.8916, 0, 0.25]]}}, "values": {"volume_Å3_per_atom": 15.52, "density_g_per_cm3": 2.19, "formation_energy_eV_per_atom": -2.427, "band_gap_eV": 4.03, "least_direct_gap_eV": 4.03, "magnetic_order": "none"}, "measured": ["Measured at an unlisted temperature: a = 12.760 Å and c = 7.340 Å (Schneider and Carpenter, Acta Crystallographica B 26, 1189, 1970; COD 2106433). The relaxed volume is 8.0% larger. In the measured cell, the relaxed fractional coordinates put every atom within 0.03 Å of its measured place."], "notes_on_the_results": {"notes": ["Relaxed KBO₂: space group R-3c, 24 atoms in the primitive cell, 15.52 Å³ per atom, 2.19 g/cm³", "Neighbours: K has 7 O at 2.84 to 2.95 Å. B has 3 O (1 at 1.32 and 2 at 1.43 Å). O1 has 1 B at 1.32 Å and 5 K (2 at 2.86, 1 at 2.90 and 2 at 2.95 Å). O2 has 2 B at 1.43 Å (124° apart) and 2 K at 2.84 Å. The shortest K–B distance is 3.17 Å and K–K 3.49 Å.", "Formation energy: −2.427 eV per atom, from bcc K (space group Im-3m), α-rhombohedral B (space group R-3m) and O₂ molecules.", "Magnetism: no moments survive from a start with parallel spins.", "Band gap (BLYP): 4.03 eV, direct, at Γ."]}, "run_times": {"this_calculation": ["BLYP single point, 2 runs (24 atoms): 13 s (28 k-points, spin-polarised) and 14 s (5×5×5 k-mesh) on 4 vCPUs (AMD EPYC).", "BLYP relaxation, 2 runs (24 atoms): 9 s (3×3×3 k-mesh, 2 steps) and 16 s (28 k-points, 7 steps) on 4 vCPUs (AMD EPYC).", "BLYP single point with band energies (24 atoms, 3×3×3 k-mesh, bands at 44 k-points): 8 s on 16 vCPUs (Intel Xeon).", "BLYP single point with band energies (24 atoms, 3×3×3 k-mesh, bands at 9 k-points): 8 s on 4 vCPUs (AMD EPYC).", "Together these used 6.1 vCPU-minutes."]}}